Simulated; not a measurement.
{"material": "amorphous SiO₂/largely crystalline HfO₂ with an oxide layer of P, at 3.6×10¹⁴ cations/cm²", "family": "thinner and thicker dipole layers between amorphous silica and largely crystalline hafnia", "design": {"dopant": "P", "codopant": null, "share": 50, "cations": 4}, "added_cations_1e14_per_cm2": {"P": 3.63}, "method": "Learned potentials made this structure. NEP89 quenched the two films, and PET-MAD relaxed them, and then, with every mass set to 25 u, melted the middle of the stack at 5000 K, held it at 3200 K for 4.5 ps, cooled it to 1400 K in 9 ps and then to 100 K, and relaxed it. r²SCAN at 500 eV (PAW, Γ point, dipole correction) then relaxed it for up to 12 steps, towards 0.12 eV/Å. Atoms tagged 0 stayed where the potentials put them, and those tagged 2 moved as one body. The undoped stacks' and crystalline oxides' values were calculated beforehand in the DFT code, with the same PAW files. A threshold shift is the vacuum step of a blank, which is the same stack with a layer of HfO₂, less this stack's. In trials with P alone, at eight cations a cell, no chain of bonds joined the silica to the hafnia in 3 of 16 cells. The shift of such a cell is that of two separate faces with the oxide between them, and not of a bonded gate stack. The blank's layer has as many cations as this one. What HSE06 adds to the blank is taken from a blank with eight. No cell was tested for whether bonds still join the silica to the hafnia.", "check_against_measurements": "At this dose the method failed its check. With La, Al and Y, mean shifts from the blank were 0.165 V off, where predicting no shift gives 0.166, though the three came out in the measured order. From the stack with no layer, which wasn't the check's zero, they were 0.05 V off. The measured values were interpolated or scaled from other doses, and the other elements and quantities are unchecked at this one. No measured shift was compared for P.", "limits": "There is no silicon channel, gate metal or fixed charge, and the layer was put at the interface by hand. The potentials have no explicit long-range electrostatics. PET-MAD's energies favour large dipoles more than r²SCAN's do, so it probably exaggerates differences between layers. The slab's free faces can set its gap. The melt's height is fixed by an assumed volume for each oxide, which the added thickness mostly repeats.", "note": "This is one small glass. Its step scatters from glass to glass by 0.6 to 1.2 V, depending on the layer, so only the mean of many is a prediction. A state's shares are as the DFT code divides it among the atoms, and another division would give other shares.", "zero_of_the_shifts": "The blank only adds HfO₂ to HfO₂, which should shift nothing, yet its vacuum step lies 0.21 ± 0.05 V from that of the stack with no layer, for an unknown cause. So the zero of these shifts is unsure by about that much, and those from the blank were mostly more negative than the measured ones.", "threshold_shift_of_all_cells_V": {"mean": -0.43, "standard_error": 0.091, "cells": 123, "mean_from_the_stack_with_no_layer": -0.207}, "r2SCAN": {"vacuum_step_hafnia_less_silica_eV": -1.388, "slab_gap_eV": 4.124, "highest_filled_state_shares": {"Si": 0.0, "O": 0.93, "Hf": 0.06, "P": 0.0}, "lowest_empty_state_shares": {"Si": 0.0, "O": 0.39, "Hf": 0.61, "P": 0.0}, "threshold_shift_V": -1.019, "largest_force_left_eV_per_angstrom": 0.2, "dopants": {"P": {"effective_coordination_number": 3.92, "oxygen_bond_angstrom": 1.54, "share_of_its_oxygens_on_Si": 0.25, "share_of_its_oxygens_on_Hf": 0.69}}, "Si_O_Si_bridges": 45, "oxygens_on_one_Si": 6, "O_O_bonds": 0}, "structure_from_the_learned_potentials": {"cell_angstrom": [10.5, 10.5, 28.0], "elements": "Si O O O O O Si O O O O O Si Si O Si O O O Si O O O Si O Si Si Si O O Si Si O Si Si Si O O O Si Si O Si O O Si O O O O O Si O Si O O O O Si O Si O Si O O O O O O O O O O O O O O O Hf Hf O O O O O Hf Hf Hf Hf O O O O O O O Hf O Hf Hf O Hf O Hf Hf O O O O O Hf O O O O O O Hf O O O Hf O O Hf Hf O Hf O O Hf O Hf Hf O Hf O O O O O O Hf Hf P O P O P O O O O O O P O O", "tags": "11011111001111111000010010000111011000100000100000101010101000101110011111122212122121211121221121222221222111211212211212111112221221221112221111111111111111", "positions_angstrom": [[9.882, 0.834, 11.312], [1.06, 5.358, 12.998], [5.498, 1.942, 7.689], [5.374, 7.584, 11.643], [8.427, 1.246, 11.937], [3.527, 7.845, 9.827], [3.246, 6.261, 9.546], [1.719, 2.972, 13.986], [8.62, 5.064, 6.589], [3.021, 6.167, 7.895], [3.261, 1.509, 12.309], [7.813, 3.399, 10.548], [4.853, 8.558, 10.453], [7.292, 2.42, 11.739], [5.203, 5.168, 12.772], [6.118, 4.344, 13.826], [4.619, 5.549, 10.17], [2.45, 4.68, 5.686], [6.457, 4.384, 7.918], [3.416, 8.642, 6.15], [3.221, 0.674, 7.329], [8.382, 5.696, 9.067], [1.993, 8.897, 6.946], [6.089, 3.212, 6.866], [1.491, 8.322, 15.383], [8.752, 9.887, 7.211], [2.376, 6.126, 6.38], [6.188, 8.374, 7.701], [5.011, 3.895, 5.863], [3.88, 1.7, 9.799], [0.977, 4.892, 11.416], [4.382, 1.091, 11.198], [9.232, 0.253, 5.912], [8.36, 4.945, 10.494], [0.996, 4.428, 14.328], [0.744, 7.982, 7.472], [3.233, 3.182, 7.682], [9.786, 8.64, 7.384], [0.791, 8.041, 9.256], [7.53, 5.58, 7.705], [8.826, 3.444, 6.49], [0.48, 1.343, 7.529], [0.002, 1.269, 5.969], [3.533, 9.895, 5.12], [1.963, 5.681, 10.385], [3.462, 3.5, 6.082], [7.404, 2.807, 6.019], [4.726, 8.61, 7.083], [8.807, 0.345, 8.53], [3.287, 2.171, 5.175], [6.835, 5.216, 14.959], [3.953, 1.818, 8.23], [9.954, 9.782, 10.778], [2.821, 0.724, 5.722], [1.508, 3.349, 11.445], [9.991, 2.781, 5.562], [5.838, 1.748, 11.513], [9.069, 2.975, 8.032], [5.604, 5.996, 11.432], [6.768, 6.92, 7.283], [9.789, 1.638, 8.589], [0.836, 6.633, 6.542], [1.805, 2.182, 12.534], [7.237, 9.408, 7.037], [4.583, 9.998, 11.103], [10.203, 1.862, 10.11], [9.895, 5.011, 11.038], [3.229, 7.18, 5.469], [1.272, 0.677, 5.208], [7.21, 5.771, 11.299], [7.144, 3.366, 13.05], [6.017, 8.604, 9.3], [10.391, 2.242, 16.227], [8.888, 5.201, 19.244], [8.775, 3.97, 16.83], [10.112, 5.287, 22.831], [2.055, 5.292, 22.87], [7.623, 3.544, 21.062], [1.833, 1.64, 16.346], [0.907, 0.037, 22.451], [8.998, 8.83, 19.31], [10.149, 3.536, 20.874], [2.056, 8.786, 22.871], [1.529, 3.182, 17.904], [4.856, 5.298, 22.812], [10.227, 10.315, 18.667], [3.487, 8.791, 21.336], [10.181, 3.64, 18.725], [2.438, 5.091, 17.592], [8.226, 2.072, 15.14], [4.858, 1.798, 22.814], [1.588, 0.202, 17.632], [10.149, 7.038, 20.874], [4.898, 7.043, 20.854], [0.771, 5.55, 18.542], [9.576, 1.769, 19.101], [8.74, 5.294, 21.358], [6.326, 10.232, 16.979], [8.739, 1.794, 21.358], [0.907, 7.039, 22.453], [7.625, 7.046, 21.063], [6.148, 0.046, 22.446], [4.856, 8.796, 22.81], [2.42, 8.71, 17.13], [0.908, 3.538, 22.453], [2.369, 0.038, 21.053], [4.896, 3.542, 20.858], [4.05, 1.764, 19.064], [1.676, 0.44, 14.785], [0.793, 8.416, 18.29], [6.149, 3.545, 22.445], [6.153, 5.387, 18.326], [6.135, 8.783, 19.181], [7.296, 5.296, 22.875], [6.596, 1.874, 19.238], [2.371, 3.542, 21.056], [10.112, 8.794, 22.83], [0.899, 9.401, 13.891], [3.316, 6.914, 17.34], [2.058, 1.788, 22.87], [4.246, 9.222, 16.082], [6.149, 7.046, 22.443], [3.717, 5.137, 19.241], [3.593, 8.837, 19.049], [4.958, 7.272, 18.755], [7.365, 5.743, 16.806], [9.852, 3.996, 14.54], [3.488, 1.791, 21.339], [7.299, 1.798, 22.88], [7.621, 0.048, 21.064], [5.295, 3.385, 18.826], [7.296, 8.797, 22.876], [3.487, 5.293, 21.338], [5.58, 0.224, 18.938], [2.368, 7.041, 21.051], [8.739, 8.797, 21.357], [8.822, 6.942, 17.043], [0.584, 1.06, 12.423], [5.003, 3.372, 14.578], [4.896, 0.044, 20.857], [10.116, 1.788, 22.827], [10.147, 0.034, 20.871], [9.863, 7.047, 18.726], [8.188, 10.494, 15.427], [5.753, 9.027, 16.145], [1.628, 4.96, 15.669], [9.261, 3.066, 15.652], [4.11, 4.001, 16.9], [0.944, 9.14, 10.448], [9.5, 9.748, 14.21], [9.168, 10.295, 17.021], [1.825, 10.245, 10.026], [6.023, 7.605, 16.766], [1.226, 8.548, 11.872], [6.611, 9.197, 14.878], [4.779, 2.907, 16.032], [6.04, 2.664, 16.827], [3.832, 1.727, 15.961]]}, "structure_after_r2SCAN": {"cell_angstrom": [10.5, 10.5, 28.0], "elements": "Si O O O O O Si O O O O O Si Si O Si O O O Si O O O Si O Si Si Si O O Si Si O Si Si Si O O O Si Si O Si O O Si O O O O O Si O Si O O O O Si O Si O Si O O O O O O O O O O O O O O O Hf Hf O O O O O Hf Hf Hf Hf O O O O O O O Hf O Hf Hf O Hf O Hf Hf O O O O O Hf O O O O O O Hf O O O Hf O O Hf Hf O Hf O O Hf O Hf Hf O Hf O O O O O O Hf Hf P O P O P O O O O O O P O O", "tags": "11011111001111111000010010000111011000100000100000101010101000101110011111122212122121211121221121222221222111211212211212111112221221221112221111111111111111", "positions_angstrom": [[9.984, 0.684, 11.232], [1.047, 5.087, 12.909], [5.498, 1.942, 7.689], [5.473, 7.429, 11.62], [8.498, 1.042, 11.786], [3.581, 7.715, 9.862], [3.297, 6.146, 9.535], [1.878, 2.719, 13.906], [8.62, 5.064, 6.589], [3.021, 6.167, 7.895], [3.38, 1.343, 12.262], [7.874, 3.235, 10.389], [4.918, 8.42, 10.464], [7.394, 2.235, 11.579], [5.319, 5.006, 12.754], [6.226, 4.049, 13.702], [4.67, 5.421, 10.151], [2.45, 4.68, 5.686], [6.457, 4.384, 7.918], [3.416, 8.642, 6.15], [3.221, 0.674, 7.329], [8.41, 5.663, 9.048], [1.993, 8.897, 6.946], [6.089, 3.212, 6.866], [1.509, 7.747, 15.069], [8.752, 9.887, 7.211], [2.376, 6.126, 6.38], [6.188, 8.374, 7.701], [5.011, 3.895, 5.863], [3.906, 1.604, 9.782], [1.037, 4.674, 11.317], [4.469, 0.947, 11.135], [9.232, 0.253, 5.912], [8.416, 4.787, 10.405], [0.976, 4.092, 14.188], [0.744, 7.982, 7.472], [3.233, 3.182, 7.682], [9.786, 8.64, 7.384], [0.843, 7.915, 9.174], [7.53, 5.58, 7.705], [8.826, 3.444, 6.49], [0.48, 1.343, 7.529], [0.002, 1.269, 5.969], [3.533, 9.895, 5.12], [2.013, 5.528, 10.337], [3.462, 3.5, 6.082], [7.404, 2.807, 6.019], [4.726, 8.61, 7.083], [8.807, 0.345, 8.53], [3.287, 2.171, 5.175], [6.949, 4.705, 14.956], [3.953, 1.818, 8.23], [10.073, 9.636, 10.684], [2.821, 0.724, 5.722], [1.638, 3.16, 11.347], [9.991, 2.781, 5.562], [5.939, 1.579, 11.372], [9.069, 2.975, 8.032], [5.683, 5.839, 11.408], [6.768, 6.92, 7.283], [9.789, 1.638, 8.589], [0.836, 6.633, 6.542], [1.916, 1.979, 12.427], [7.237, 9.408, 7.037], [4.634, 9.854, 11.102], [10.297, 1.774, 10.082], [9.967, 4.782, 10.898], [3.229, 7.18, 5.469], [1.272, 0.677, 5.208], [7.279, 5.578, 11.258], [7.302, 3.182, 12.878], [6.055, 8.542, 9.3], [10.573, 1.401, 15.564], [8.873, 4.525, 18.779], [9.059, 3.124, 16.56], [10.169, 4.639, 22.478], [2.112, 4.644, 22.517], [7.68, 2.896, 20.709], [2.066, 1.079, 16.014], [0.964, -0.611, 22.098], [9.12, 8.176, 18.958], [10.206, 2.888, 20.52], [2.113, 8.138, 22.517], [1.493, 2.582, 17.415], [4.914, 4.65, 22.459], [10.314, 9.68, 18.29], [3.544, 8.143, 20.983], [10.278, 2.986, 18.415], [2.467, 4.542, 17.325], [8.268, 1.469, 14.791], [4.915, 1.15, 22.461], [1.672, -0.394, 17.241], [10.206, 6.39, 20.521], [4.955, 6.395, 20.5], [0.872, 4.864, 18.45], [9.669, 1.11, 18.75], [8.797, 4.646, 21.005], [6.277, 9.666, 16.583], [8.796, 1.146, 21.005], [0.964, 6.391, 22.1], [7.682, 6.398, 20.71], [6.205, -0.602, 22.092], [4.914, 8.148, 22.457], [2.537, 8.153, 16.738], [0.966, 2.89, 22.1], [2.426, -0.61, 20.699], [4.954, 2.894, 20.504], [3.962, 1.166, 18.722], [1.972, -0.107, 14.441], [0.921, 7.784, 17.93], [6.206, 2.897, 22.092], [6.181, 4.811, 18.082], [6.302, 8.142, 18.888], [7.354, 4.648, 22.522], [6.52, 1.182, 18.825], [2.428, 2.894, 20.702], [10.169, 8.147, 22.477], [1.001, 8.929, 13.651], [3.374, 6.34, 17.095], [2.116, 1.14, 22.517], [4.266, 8.611, 15.559], [6.206, 6.398, 22.089], [3.757, 4.44, 18.909], [3.817, 8.41, 18.568], [5.123, 6.645, 18.355], [7.688, 4.79, 16.797], [9.901, 3.432, 14.247], [3.546, 1.143, 20.985], [7.357, 1.15, 22.527], [7.678, -0.6, 20.711], [5.247, 2.688, 18.49], [7.354, 8.149, 22.523], [3.544, 4.645, 20.985], [5.542, -0.549, 18.561], [2.426, 6.393, 20.698], [8.796, 8.149, 21.003], [8.915, 6.252, 16.744], [0.664, 0.908, 12.342], [5.091, 2.952, 14.237], [4.953, -0.604, 20.504], [10.174, 1.14, 22.473], [10.204, -0.613, 20.518], [10.01, 6.441, 18.377], [8.219, 9.889, 15.098], [5.772, 8.422, 15.749], [1.43, 4.714, 15.552], [9.435, 2.326, 15.255], [3.981, 3.36, 16.494], [1.034, 8.996, 10.342], [9.594, 9.308, 13.883], [9.196, 9.66, 16.694], [1.932, 10.094, 9.959], [6.015, 7.081, 16.462], [1.334, 8.263, 11.676], [6.69, 8.574, 14.517], [4.879, 2.415, 15.66], [6.156, 2.372, 16.481], [4.114, 1.108, 15.575]]}, "run_times": ["melt and quench of 2 cells with the learned potential PET-MAD, 64 runs (158 atoms): 2,179 to 6,415 s each on 4 vCPUs (AMD EPYC, Intel Xeon).", "r²SCAN relaxation, 128 runs (158 atoms): 103 to 735 s each on 16 vCPUs (AMD EPYC, Intel Xeon).", "HSE06 single point, 4 runs (158 atoms): 361 to 470 s each on 16 vCPUs (AMD EPYC)."]}